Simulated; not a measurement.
{"formula": "Co(C2H8N2)(C2O4)", "space_group": "P-1", "property": "magnetic ground state among collinear orders", "method": {"name": "r²SCAN+rVV10", "program": "dft", "known_error": "On insulators without a U in our tests, it told rightly whether a magnet has a net moment or is an antiferromagnet in 124 of 135, missed measured ordered moments by 0.4 μB on average, and gave an order to 9 of 22 that really have none. Its competing phases and elements may have used one too. Put on one zero, their energies agreed within 0.13 meV per atom in nine of ten, but about one magnetic run in fifty ended in another state."}, "notes": ["The moments are spins alone, and a site's is that within a sphere whose radius is about 0.4 of its atom's shortest bond.", "A label such as O1 counts that element's sites, in the structure's order.", "Without a U, the gap in r²SCAN+rVV10 of a compound with moments on an open d shell can be several times too narrow."], "caution": "Some of these results are doubtful; see the notes after them.", "values": {"magnetic_order": "antiferromagnetic", "kind_of_order_is_decided_in_this_method": true, "net_moment_μB_per_formula_unit": 0.0, "site_moments_μB": {"Co": [2.58, -2.58], "O1": [0.03, -0.03], "O2": [0.03, -0.03]}, "list_of_orders_from_another_structure_or_filling": [{"order": "the ground state's order (spins opposed in all of the Co–Co pairs at 5.47 Å and half at 5.58 Å)", "energy_meV_per_magnetic_atom": -110}, {"order": "spins opposed in none of the Co–Co pairs at 5.47 Å and half at 5.58 Å", "energy_meV_per_magnetic_atom": -99}, {"order": "spins opposed in all of the Co–Co pairs at 5.47 Å and all at 5.58 Å", "energy_meV_per_magnetic_atom": -10.1}, {"order": "spins opposed in all of the Co–Co pairs at 5.47 Å and none at 5.58 Å", "energy_meV_per_magnetic_atom": -10.0}, {"order": "parallel spins", "energy_meV_per_magnetic_atom": 0}]}, "structure": {"cell": {"a": 5.409, "b": 5.468, "c": 5.745, "alpha": 105.33, "beta": 94.31, "gamma": 101.52}, "sites": [["N", "2i", 0.3023, 0.1369, 0.2997], ["H", "2i", 0.2245, 0.8592, 0.4902], ["H", "2i", 0.2514, 0.2725, 0.4353], ["H", "2i", 0.4218, 0.7884, 0.2599], ["H", "2i", 0.4575, 0.2323, 0.2418], ["Co", "1a", 0, 0, 0], ["C", "2i", 0.0974, 0.493, 0.9083], ["C", "2i", 0.3817, 0.9427, 0.4061], ["O", "2i", 0.1632, 0.6895, 0.8332], ["O", "2i", 0.1752, 0.2869, 0.847]], "relaxed_in": "r²SCAN+rVV10", "starting_structure": "a measured one from the Crystallography Open Database"}, "ground_state": {"method": "r²SCAN+rVV10", "program": "dft", "energy_above_hull_meV_per_atom": 104}, "notes_on_the_results": {"notes": ["By their coarse meshes of k-points, the list's energies can be several meV off.", "The crystal's relaxation began in space group C2/m with 19 atoms in the primitive cell, and didn't keep that symmetry.", "Spins are opposed in all of the Co–Co pairs at 5.41 Å and in all at 5.47 Å. The spins form alternating (1 −1 0) layers, 4.2 Å apart.", "This is the lowest state found from seven collinear starts. The list's distances and energies, per Co, are from rougher runs with fewer k-points, on the structure to which parallel spins first relaxed. With the two compared states relaxed and with the full k-points, this state lies 12.0 meV per Co below parallel spins. The list leaves out further states, from −0.1 up.", "Parallel spins gain 109 meV per Co by a distortion that changes the crystal's symmetry, to which an opposed order led, and the comparison allows for that.", "The list is from before parallel spins gained 109 meV per Co, so its differences hold much of that gain, and aren't couplings of the spins."]}}